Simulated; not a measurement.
{"formula": "FeWTe2", "space_group": "P3m1", "property": "band gap", "method": {"name": "HSE06, without phonons or spin–orbit coupling", "program": "dft", "known_error": "In our tests on 44 magnetic insulators of 3d metals, HSE06 missed the measured gap, mostly an edge of absorption, by 0.7 eV on average, and was usually too wide."}, "notes": ["Whether the gap is direct is judged in the zone of the magnetic cell, which is twice as large as the crystal's primitive cell and folds its bands.", "Spin–orbit coupling, which is left out, may narrow or close this gap.", "In our tests on 257 tellurides, it took 0.2 eV off the gap in the median, and up to 0.6.", "HSE06 can open a false gap in a magnetic chalcogenide, pnictide or intermetallic compound of V, Cr, Fe, Co or Ni that is really a metal, or make a real gap far too wide: in one of our tests three times the measured one.", "HSE06 with spin–orbit coupling isn't set up here for magnets.", "The remaining notes are on the crystal's structure and ground state.", "r²SCAN+rVV10 can give a metal moments that are too large, or that the real one lacks, and can choose the wrong order."], "caution": "Some of these results are doubtful; see the notes after them.", "values": {"band_gap_eV": 0.26, "gap_type": "indirect", "least_direct_gap_eV": 0.52, "band_gap_with_spin_orbit_eV": null, "sizes_of_the_largest_moments_within_atomic_spheres_μB": {"Fe": 1.93}}, "structure": {"cell": {"a": 3.907, "c": 6.921}, "sites": [["Fe", "1a", 0, 0, 0], ["W", "1b", "1/3", "2/3", 0.1142], ["Te", "1a", 0, 0, 0.3594], ["Te", "1c", "2/3", "1/3", 0.824]], "relaxed_in": "r²SCAN+rVV10", "starting_structure": "a calculated one from the Alexandria database"}, "ground_state": {"method": "r²SCAN+rVV10", "program": "dft", "energy_above_hull_meV_per_atom": 170, "band_gap_eV": 0.0, "band_gap_with_spin_orbit_eV": 0.0, "magnetic_order": "antiferromagnetic", "kind_of_order_is_decided_in_this_method": false}, "notes_on_the_results": {"notes": ["The moments change markedly in HSE06: one on Fe is 1.93 μB, against 0.45 μB in r²SCAN+rVV10.", "The remaining notes are on the crystal's structure and ground state.", "The magnetic order is undecided, since the lowest states are too close to rank with confidence.", "The ground state's bands, in r²SCAN+rVV10, touch or overlap only slightly, and that functional can close a real gap."]}, "run_times": {"this_property": ["HSE06 single point with band energies, 4 runs (8 atoms, 105 k-points, spin-polarised): from 1.7 min (bands at 11 k-points) to 2.1 min (bands at 21 k-points) on 16 vCPUs (AMD EPYC), summing to 8.0 min.", "PBEsol+U single point, 2 runs (8 atoms, 18 k-points, spin-polarised): 12 to 16 s each on 4 vCPUs.", "PBEsol+U search for the lowest filling of the orbitals (8 atoms, 18 k-points, spin-polarised, light settings): 2.1 min on 4 vCPUs (Intel Xeon).", "HSE06 single point (8 atoms, 105 k-points, spin-polarised): 38 s on 16 vCPUs (AMD EPYC).", "Together these used 2.5 vCPU-hours."]}}